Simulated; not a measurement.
{"formula": "Sc3In", "space_group": "P6_3/mmc", "property": "relaxed structure and ground state", "method": {"name": "AM05", "program": "VASP 6.6.1", "in_general": "The crystal is relaxed with density functional theory in VASP, a plane-wave PAW code, using AM05, a GGA functional, with spin. DFT starts from a learned potential's guess (PET-MAD or PET-OMat) where that lies near the starting structure, and from the starting structure too where the guess goes far. A few collinear magnetic orders are tried wherever a moment survives, and the relaxation keeps the starting symmetry unless such an order lowers it. All this is at 0 K, for perfectly ordered crystals, without zero-point energy, spin–orbit coupling, a Hubbard U or long-range dispersion forces. VASP gives the energies, forces and stresses, and our own optimiser moves the atoms and the cell, with the stress corrected for the finite cutoff."}, "caution": "Some of these results are doubtful; see the notes after them.", "structure": {"cell": {"a": 6.351, "c": 5.136}, "sites": [["Sc", "6h", 0.8311, 0.6622, 0.25], ["In", "2c", "1/3", "2/3", 0.25]], "relaxed_in": "AM05", "starting_structure": "a measured one from the Crystallography Open Database", "before_relaxation": {"space_group": "P6_3/mmc", "cell": {"a": 6.421, "c": 5.183}, "sites": [["Sc", "6h", 0.833, 0.666, 0.25], ["In", "2c", "1/3", "2/3", 0.25]]}}, "values": {"volume_Å3_per_atom": 22.43, "density_g_per_cm3": 4.62, "formation_energy_eV_per_atom": -0.321, "band_gap_eV": 0.0, "magnetic_order": "ferromagnetic", "net_spin_moment_μB_per_formula_unit": 1.11, "largest_atomic_spin_moment_μB": 0.26}, "measured": ["Measured at an unlisted temperature: a = 6.421 Å and c = 5.183 Å (Compton and Matthias, Acta Crystallographica 15, 94, 1962; COD 2310365). The relaxed volume is 3.1% smaller. In the measured cell, the relaxed fractional coordinates put every atom within 0.03 Å of its measured place."], "notes_on_the_results": {"notes": ["Relaxed Sc₃In: space group P6_3/mmc, 8 atoms in the primitive cell, 22.43 Å³ per atom, 4.62 g/cm³", "Neighbours: Sc has 8 Sc (2 at 3.13, 4 at 3.17 and 2 at 3.22 Å) and 4 In (2 at 3.14 and 2 at 3.18 Å) [anticuboctahedron]. In has 12 Sc (6 at 3.14 and 6 at 3.18 Å) [anticuboctahedron].", "Formation energy: −0.321 eV per atom, from hcp Sc (space group P6_3/mmc) and tetragonal In (space group I4/mmm).", "Magnetism: ferromagnetic, with a net moment of 1.11 μB per formula unit (μ₀M = 0.144 T). The moments within atomic spheres, whose radii are about 0.4 of each atom's shortest bond and so grow with it, are Sc 0.26 μB. DFT often gives a metal weak moments that the real one lacks, so these may not be real.", "This is the lowest state found from 12 collinear starts. On the structure relaxed from parallel spins, rougher runs with fewer k-points give the states these energies in meV per Sc: parallel, 0; no moments, +8.9. With the full k-points, and relaxed only where that promised a gain, the best other state lies 7.1 meV per Sc higher.", "Band gap (AM05): none, so it is a metal. The density of states at the Fermi level, averaged over about 0.1 eV, is 1.53 per eV per atom. Its spin polarisation is 37%, in favour of the majority spin."]}, "run_times": {"this_calculation": ["VASP, AM05 single point, 13 runs (8 atoms): from 39 s (150 k-points, light settings) to 3.0 min (150 k-points, spin-polarised, light settings) on 16 vCPUs, summing to 22 min.", "VASP, AM05 single point, 3 runs (16 atoms, spin-polarised, light settings): from 4.5 min (75 k-points) to 9.7 min (108 k-points) on 32 vCPUs, summing to 19 min.", "The learned potential PET-OMat, finite-difference Hessian to precondition DFT's relaxation (8 atoms): 14 s on 4 vCPUs (Intel Xeon).", "VASP, AM05 relaxation (8 atoms, 150 k-points, spin-polarised, 3 steps): 2.5 min on 16 vCPUs (Intel Xeon).", "VASP, AM05 single point with band energies (8 atoms, 392 k-points, bands at 84 k-points, spin-polarised): 5.8 min on 16 vCPUs (Intel Xeon).", "Together these used 18 vCPU-hours."]}}